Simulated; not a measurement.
{"formula": "BaPbIn2I6", "space_group": "R3", "property": "orbital make-up of the electronic states", "method": {"name": "r²SCAN+rVV10, with Löwdin's projections of the states", "program": "our DFT code", "known_error": "In our tests on 61 crystals, our DFT code and VASP agreed within 0.05 eV on a centre and 1 point on a share nine times in ten, but another choice of orbitals often changes a share by 10 to 60% of itself, and typically moves a centre by 0.1 eV, or by 0.3 for an early metal's d and 0.7 for a metal's p."}, "notes": ["Our DFT code projects the states on free atoms' orbitals, made orthogonal by Löwdin's method, and our own script averages over energy, so counts and shares are approximate.", "A shell's centre is the mean energy of the middle 80% of its filled states, over all its element's atoms, and its marks are the means around their 10% and 90% points. Its count includes its share of the bonds, so a formally empty shell has one too.", "Energies are from the valence-band top, and states are counted down to −17 eV. A shell may have gaps between its marks, so its centre is a mean and needn't be a level. Weight in a distant band can pull a mark far out, and the centre too.", "The shares of the highest filled and the lowest empty state are means over any states that are degenerate with them. Those within 0.3 eV can differ, since a flatter band nearby can outweigh that state.", "The rest of the states lies in shells that aren't named, such as most elements' outer s, or in no orbital, as between the atoms. Most metals' empty p shells aren't projected on, so their neighbours' counts and shares take in part of that weight.", "The empty d shell of Ba is projected on for the shares, and not for the counts.", "The d shell of Ba is wide enough to take in part of the neighbours' states, so its weight in the filled states can be too high.", "These states are calculated without spin–orbit coupling, which would split Ba 5p, I 5p, In 5p and Pb 6p.", "The remaining notes are on the crystal's structure and ground state.", "Without spin–orbit coupling, the gap in r²SCAN+rVV10 of a halide of Tl or Pb is typically about 10% too narrow.", "With spin–orbit coupling a gap in r²SCAN+rVV10 is usually too narrow, so it needn't be nearer the real one than the gap without."], "structure": {"cell": {"a": 8.671, "c": 21.777}, "sites": [["Ba", "3a", 0, 0, 0], ["Pb", "3a", 0, 0, 0.4931], ["In", "3a", 0, 0, 0.2898], ["In", "3a", 0, 0, 0.7973], ["I", "9b", 0.0439, 0.3416, 0.5663], ["I", "9b", 0.047, 0.6699, 0.0648]], "relaxed_in": "r²SCAN+rVV10", "starting_structure": "a calculated one from the Alexandria database"}, "values": {"filled_shells": {"Ba 5p": {"electrons_per_atom": 6.0, "centre_eV": -13.32, "lower_mark_eV": -13.5, "upper_mark_eV": -12.2}, "Pb 6s": {"electrons_per_atom": 2.0, "centre_eV": -7.67, "lower_mark_eV": -9.3, "upper_mark_eV": -2.4}, "Pb 6p": {"electrons_per_atom": 1.5, "centre_eV": null, "lower_mark_eV": null, "upper_mark_eV": -2.4}, "In 5s": {"electrons_per_atom": 2.0, "centre_eV": -2.82, "lower_mark_eV": -4.6, "upper_mark_eV": -0.3}, "In 5p": {"electrons_per_atom": 1.0, "centre_eV": null, "lower_mark_eV": null, "upper_mark_eV": -1.7}, "I 5p": {"electrons_per_atom": 5.4, "centre_eV": -2.17, "lower_mark_eV": -3.5, "upper_mark_eV": -1.2}}, "shares_within_0.3_eV_of_the_valence_band_top_percent": {"I 5p": 52, "In 5s": 41, "In 5p": 2, "Ba 5d": 2, "Pb 6p": 1, "the rest": 2}, "shares_within_0.3_eV_of_the_conduction_band_bottom_percent": {"Pb 6p": 45, "In 5p": 21, "Ba 5d": 12, "I 5p": 9, "the rest": 13}, "shares_of_the_highest_filled_state_percent": {"I 5p": 49, "In 5s": 42, "In 5p": 3, "Ba 5d": 2, "Pb 6p": 1, "the rest": 2}, "shares_of_the_lowest_empty_state_percent": {"Pb 6p": 46, "In 5p": 29, "I 5p": 8, "In 5s": 2, "the rest": 15}}, "ground_state": {"method": "r²SCAN+rVV10", "program": "our DFT code", "energy_above_hull_meV_per_atom": 91, "magnetic_order": "none"}, "notes_on_the_results": {"notes": ["Part of Pb 6p lies far down, among the s bands, which pull its lower mark down to −12.0 eV, and can pull its centre too, which comes out at −4.00 eV, so neither is given as a value.", "Part of In 5p lies far down, among the s bands, which pull its lower mark down to −12.4 eV, and can pull its centre too, which comes out at −3.79 eV, so neither is given as a value.", "The highest energy at which Ba 5p holds most of the states is −13.42 eV, and the next band begins 0.60 eV above that."]}, "run_times": {"this_property": ["Our DFT code, r²SCAN+rVV10 single point with density of states, 2 runs (10 atoms, 4×4×4 k-mesh, 8×8×8 k-mesh for the density of states): 92 to 95 s each on 16 vCPUs (Intel Xeon).", "Of these, the runs added for the analysis of the shells (methods run: r²SCAN+rVV10) used 25 vCPU-minutes.", "Of these, the runs added for the analysis of the band edges (methods run: r²SCAN+rVV10) used 25 vCPU-minutes.", "A calculation may also rest on runs that weren't added for it."]}}